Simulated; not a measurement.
{"formula": "K2LiAlH6", "space_group": "R-3m", "property": "point defect", "of": {"defect": "Dy on Li's site"}, "method": {"name": "r²SCAN supercell at one k-point, searched from several starting structures in PBEsol, corrected for its size, and set against HSE06's band edges, with the 4f electrons of Dy held in the core, as many as Dy³⁺ has", "program": "VASP 6.6.1, with our DFT code for the band edges and the permittivity, and pydefect 0.10.1 for the correction", "known_error": "This sort of defect wasn't checked systematically, but donors' levels deeper than 0.1 eV were 0.4 eV from measured ones on average, and anion vacancies' 0.6 eV; any level at which the 4f shell of Dy gains or loses an electron is missing, and so is any charge that needs one; formation energies were 0.5 eV off for Schottky and Frenkel pairs, nearly all in halides, and a like calculation of neutral oxygen vacancies was 0.8 eV off."}, "notes": ["Charges from +2 to −2 were calculated, in a supercell of 60 atoms whose images lie 9.6 Å apart. There, at one mean-value k-point, away from Γ, VASP relaxed 22 defect structures with PBEsol, and then, with r²SCAN, the best at each charge that the defect held. A relaxation stops, often at its first step in the second functional, once it is predicted to gain under 4 meV more in the first or 8 meV in the second, and that gain is counted. One that runs out of steps may have up to 50 meV left. The size correction (after Kumagai and Oba) uses a static permittivity of 7.5 to 8.3 by axis.", "The 4f electrons of Dy are held in the core, so any band edge, level or trapping that they would bring is left out.", "The remaining notes are on the crystal's structure and ground state.", "The gap in r²SCAN is typically 20 to 30% too narrow, by our tests."], "caution": "Some of these results are doubtful; see the notes after them.", "values": {"host_band_gap_eV": 3.69, "stable_charges": [2, 1, 0], "transition_levels": [{"charges": "+2/+1", "above_valence_band_eV": 2.15, "below_conduction_band_eV": 1.54}, {"charges": "+1/0", "above_valence_band_eV": 2.93, "below_conduction_band_eV": 0.75}], "formation_energy_with_fermi_level_at_valence_band_top_eV": {"+2": -0.97, "+1": 1.18, "0": 4.11, "-1": 8.17, "-2": 12.4}, "formation_energy_with_fermi_level_in_mid_gap_eV": 2.72, "growth_for_these_energies": {"chemical_potentials_from_elements_at_0_K_eV": {"Dy": -1.9, "Li": -0.41}, "in_equilibrium_with": ["solid LiH from the Materials Project", "solid DyAl₃ from the Materials Project", "solid K₂Al₃ (structure by analogy)", "solid KH from the Materials Project"]}, "unpaired_electrons_outside_4f_shells": {"+2": 0, "+1": 1, "0": 0}, "capture_of_a_carrier": {"charge_before": 1, "captures": "hole", "zero_phonon_line_eV": 2.15, "relaxation_energy_eV": 1.03, "mean_phonon_energy_meV": 86, "huang_rhys_factor": null, "classical_barrier_to_nonradiative_capture_eV": 0.31, "emission_peak_if_radiative_eV": 1.12, "emission_width_at_300_K_eV": 0.72}}, "structure": {"cell": {"a": 5.564, "c": 27.142}, "sites": [["K", "6c", 0, 0, 0.127], ["K", "6c", 0, 0, 0.2863], ["Li", "6c", 0, 0, 0.4075], ["Al", "3a", 0, 0, 0], ["Al", "3b", 0, 0, 0.5], ["H", "18h", 0.1445, 0.8555, 0.4608], ["H", "18h", 0.1512, 0.8488, 0.0372]], "relaxed_in": "r²SCAN", "starting_structure": "a calculated one from the Materials Project"}, "ground_state": {"method": "r²SCAN", "program": "our DFT code", "energy_above_hull_meV_per_atom": 0, "magnetic_order": "none"}, "notes_on_the_results": {"notes": ["Aligned by the mean electrostatic potential, HSE06's valence-band top lies 0.38 eV below r²SCAN's, and its conduction-band bottom 0.06 eV above r²SCAN's, whose gap is 3.25 eV with the supercell's settings. Unless it is said below, a deep level stays put while those edges move, so its depth changes by that edge's shift.", "No negative state was found to be stable in the gap (though the crossing (0/−1) lies only 0.37 eV inside the conduction band).", "At a charge of +2, it has 6 H at 2.01 to 2.13 Å, where Li had 6 H at 2.01 Å, and lies 0.4 Å off the site. At a charge of +1, with one unpaired electron and 69% of the atoms' spin on one Dy, it has 6 H at 2.10 Å, where Li had 6 H at 2.01 Å. At a charge of 0, it has 6 H at 2.10 to 2.17 Å, where Li had 6 H at 2.01 Å.", "By these energies the crystal can't form from H₂ at 1000 K and 1 bar (−0.71 eV for H), so the growth that needs the least of that gas is taken, whether or not it is the best.", "At a charge of +1 the defect can capture a hole from the valence-band top, which frees 2.15 eV. The atoms then move, by 5.8 amu^½ Å in mass-weighted distance, and give 1.03 eV to phonons, so the emission peaks at 1.12 eV. Of that relaxation, 0.48 eV is the correction for the cell's size, mostly for the ions' polarisation beyond it. The motion and its forces are only those within the cell. By the forces that set off that motion, the phonons' mean energy is 86 meV, and so the Huang–Rhys factor is 12. That makes the band 0.70 eV wide at half its height in the cold, and 0.72 eV at 300 K. The two states' parabolas cross 0.31 eV up, which is the classical barrier to capture without light. Any error in HSE06's gap passes into these energies. Stiff modes rule the phonons' mean energy, and far softer ones the atoms' motion, so that Huang–Rhys factor can't be trusted. This isn't the light of a transition within Dy's own d or f shells, which wasn't calculated. In our tests in GaN, this method's emission peaks were 0.15 to 0.9 eV too low.", "With the Fermi level less than 0.48 eV above the valence-band top its energy is below zero, so it would form until it had pushed the Fermi level back.", "Only the nearest neighbours are listed, so longer bonds may be left out. HSE06 often makes so wide a gap too narrow, by a few tenths of an eV or, in the widest, by over 2 eV, so levels may lie further from one edge or both than is given, and one just inside the true gap may be missed. The edges' error also passes into the formation energies of charged states, and of those with a shallow or localised carrier."]}, "run_times": {"this_property": ["Our DFT code, r²SCAN single point (20 atoms, 32 k-points): 5 s on 4 vCPUs (AMD EPYC).", "Our DFT code, HSE06 single point with band energies (20 atoms, 25 k-points, bands at 1 k-point): 47 s on 16 vCPUs (AMD EPYC).", "Our DFT code, r²SCAN single point with band energies (20 atoms, 108 k-points, bands at 4 k-points): 7 s on 4 vCPUs (AMD EPYC).", "Our DFT code, r²SCAN DFPT Γ-point phonons, permittivity and Born charges with their ground state (20 atoms, 32 k-points, further k-points of its own for the field's response): 18 s on 16 vCPUs (AMD EPYC).", "pydefect, finite-size charge corrections, 24 runs: 2 to 3 s each on 4 vCPUs, summing to 57 s.", "Its runs, timed or not, include those on the perfect crystal, and any on an element, but not those behind its hull of competing phases."]}}